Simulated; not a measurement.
{"formula": "ScHf3Si4", "space_group": "Pm", "property": "relaxed structure and formation energy", "method": {"name": "r²SCAN", "program": "dft", "known_error": "On alloys and other crystals with few anions or none in our tests, it missed measured formation enthalpies by 0.05 eV per atom and volumes by 1.5% on average. Its competing phases and elements may have used any of our builds. Put on one zero, their energies agreed within 0.13 meV per atom in nine of ten, but about one magnetic run in fifty ended in another state."}, "notes": ["A learned potential took the relaxation's first steps, and DFT finished it. No distortion of lower symmetry was looked for, except any that an order of spins or orbitals brings, so the crystal may be unstable against one.", "The values with spin–orbit coupling rest on a further run, with no atom moved. All the others leave it out.", "The hull is built from a list of measured and predicted phases of these elements, in the same method. Most of those were relaxed by a learned potential and then loosely by DFT, which in a few left the potential's cell as it was.", "In our tests the cohesive energies of 22 transition metals missed by 0.4 eV per atom on average, and a compound carries its elements' errors in proportion.", "The states at the Fermi level are averaged over about 0.1 eV.", "A label such as Hf1 counts that element's sites, in the structure's order.", "The formation energy is relative to hcp Sc (ferromagnetic in r²SCAN, unlike the real metal; the moments lower that metal by about 40 meV per Sc atom), hcp Hf and diamond Si.", "Our list of phases has no other structure of this formula, so none was compared.", "The relaxed crystal is itself among the listed phases, one from the Materials Project."], "values": {"formation_energy_eV_per_atom": -0.847, "energy_above_hull_meV_per_atom": 13, "cohesive_energy_eV_per_atom": 6.07, "band_gap_eV": 0.0, "states_at_fermi_level_per_eV_per_atom": 0.41, "unenhanced_sommerfeld_coefficient_mJ_per_K2_per_mol_of_atoms": 0.96, "density_g_per_cm3": 8.4, "volume_Å3_per_atom": 17.13, "magnetic_order": "none", "formation_energy_with_spin_orbit_eV_per_atom": -0.848, "band_gap_with_spin_orbit_eV": 0.0, "states_at_fermi_level_with_spin_orbit_per_eV_per_atom": 0.41, "dimensions_of_bonding": 3, "is_polar": true, "nearest_neighbours_Å": {"Si–Si": 2.43, "Hf–Si": 2.69, "Sc–Si": 2.71}, "neighbours": {"Sc": "7 Si at 2.71 to 2.92 Å and 6 Hf (2 at 3.37, 2 at 3.38 and 2 at 3.40 Å)", "Hf1": "7 Si at 2.71 to 2.88 Å and 6 Hf (4 at 3.35 and 2 at 3.40 Å)", "Hf2": "7 Si at 2.71 to 2.91 Å, 2 Hf at 3.35 Å and 4 Sc (2 at 3.38 and 2 at 3.40 Å)", "Hf3": "7 Si at 2.69 to 2.89 Å, 4 Hf (2 at 3.35 and 2 at 3.40 Å) and 2 Sc at 3.37 Å", "Si1, Si3 and Si4": "2 Si at 2.43 to 2.44 Å (100° apart), 2 Sc at 2.71 to 2.87 Å and 5 Hf at 2.71 to 2.91 Å", "Si2": "2 Si at 2.43 Å (100° apart), 6 Hf (2 at 2.69, 3 at 2.71 and 1 at 2.87 Å) and 1 Sc at 2.92 Å"}, "shortest_distances_of_other_pairs_Å": {"Sc–Sc": 3.73}, "lowest_mixture_of_other_formulas": [{"formula": "HfSi", "space_group": "Pnma", "share_of_atoms": 0.75, "formation_energy_eV_per_atom": -0.857, "structure_is_from": "the Materials Project"}, {"formula": "ScSi", "space_group": "Cmcm", "share_of_atoms": 0.25, "formation_energy_eV_per_atom": -0.87, "structure_is_from": "the Materials Project"}], "energy_above_that_mixture_meV_per_atom": 13}, "structure": {"cell": {"a": 5.259, "b": 3.728, "c": 6.987, "beta": 90.35}, "sites": [["Sc", "1a", 0, 0, 0], ["Hf", "1a", 0.254, 0, 0.5013], ["Hf", "1b", 0.4981, 0.5, 0.1495], ["Hf", "1b", 0.7486, 0.5, 0.6443], ["Si", "1a", 0.514, 0, 0.8653], ["Si", "1a", 0.7368, 0, 0.3663], ["Si", "1b", 0.0121, 0.5, 0.2829], ["Si", "1b", 0.2348, 0.5, 0.7825]], "relaxed_in": "r²SCAN", "before_relaxation": {"source": "a calculated one from the Materials Project", "space_group": "Pm", "cell": {"a": 5.261, "b": 3.724, "c": 6.989, "beta": 90.35}, "sites": [["Sc", "1a", 0, 0, 0], ["Hf", "1a", 0.2544, 0, 0.5009], ["Hf", "1b", 0.4988, 0.5, 0.1496], ["Hf", "1b", 0.7495, 0.5, 0.6442], ["Si", "1a", 0.5147, 0, 0.8653], ["Si", "1a", 0.7367, 0, 0.3664], ["Si", "1b", 0.0133, 0.5, 0.2829], ["Si", "1b", 0.2356, 0.5, 0.7821]]}}, "notes_on_the_results": {"notes": ["No lower state came from starting with parallel spins."]}, "run_times": {"relaxation_and_ground_state": ["r²SCAN single point, 5 runs (8 atoms): from 9 s (240 k-points, light settings) to 51 s (240 k-points, spin-polarised, light settings) on 4 vCPUs, summing to 2.0 min.", "r²SCAN relaxation (8 atoms, 280 k-points, 5 steps): 22 s on 4 vCPUs (AMD EPYC 9R45).", "r²SCAN single point with band energies (8 atoms, 320 k-points, bands at 435 k-points): 2.7 min on 4 vCPUs (AMD EPYC 7R43).", "r²SCAN single point with density of states (8 atoms, 144 k-points, 1,152-point k-mesh for the density of states): 78 s on 4 vCPUs (AMD EPYC 7R13).", "r²SCAN+SOC single point with density of states (8 atoms, 144 k-points, 1,152-point k-mesh for the density of states): 4 s on one H100 GPU.", "Together these used 26 vCPU-minutes and 4 s of an H100."]}}